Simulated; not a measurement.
{"formula": "BaFe12O19", "space_group": "P6_3/mmc", "property": "the optical frequencies, with the atoms that move in each", "method": {"name": "lattice dynamics at Γ, starting from the crystal as relaxed in r²SCAN+U (U = 2.5 eV on Fe)", "program": "our DFT code", "run_in": "r²SCAN+U", "as_run": ["Our DFT code calculated the vibrations at Γ from displacements in r²SCAN+U, for the relaxed crystal, in its magnetic order."], "in_general": "The harmonic frequencies at the zone centre of the primitive cell are calculated in the ground state's own method and magnetic order, for a metal or an insulator. They leave out the longitudinal shift, anharmonicity and the rest of the zone, so they can't show that a crystal is stable. Against 15 or more crystals' measurements, r²SCAN's and HSE06's highest frequency was typically 2 or 3% off, more if soft. Our DFT code gives the force constants, or VASP the forces on displaced atoms, from which our own scripts take them. The scripts impose the crystal's symmetry and the acoustic sum rule, and find the modes."}, "notes": ["Our DFT code calculated the vibrations at Γ from displacements in r²SCAN+U, for the relaxed crystal, in its magnetic order."], "caution": "Some of these results are doubtful; see the notes after them.", "structure": {"cell": {"a": 5.912, "c": 23.184}, "sites": [["Ba", "2c", "1/3", "2/3", 0.25], ["Fe", "2a", 0, 0, 0], ["Fe", "2b", 0, 0, 0.25], ["Fe", "4f", "1/3", "2/3", 0.5273], ["Fe", "4f", "1/3", "2/3", 0.6904], ["Fe", "12k", 0.1686, 0.3372, 0.1083], ["O", "4e", 0, 0, 0.1514], ["O", "4f", "1/3", "2/3", 0.0548], ["O", "6h", 0.818, 0.636, 0.25], ["O", "12k", 0.1566, 0.3132, 0.5521], ["O", "12k", 0.4977, -0.0046, 0.1494]], "relaxed_in": "r²SCAN+U (U = 2.5 eV on Fe)", "starting_structure": "a measured one from the Crystallography Open Database"}, "values": {"lowest_optical_vibration_at_Γ_in_cm⁻¹": -24, "highest_vibration_at_Γ_without_the_longitudinal_shift_in_cm⁻¹": 717}, "notes_on_the_results": {"notes": ["Optical vibrations at Γ in cm⁻¹, each with the element that has the largest share of its kinetic energy: 24i (89% Fe), 43 (86% Fe), 51 (×2, 71% Fe), 52 (×2, 47% Fe), 90 (×2, 71% Ba), 90 (×2, 75% Fe), 97 (70% Fe), 98 (65% Ba), 103 (×2, 58% Ba), 118 (78% Ba), 123 (82% Fe), 123 (82% Fe), 129 (90% Fe), 129 (90% Fe), 130 (×2, 75% Fe), 136 (×2, 88% Fe), 145 (67% Fe), 167 (×2, 65% Fe), 168 (×2, 82% Fe), 173 (×2, 76% Fe), 173 (×2, 89% Fe), 175 (×2, 77% Fe), 178 (×2, 88% Fe), 186 (×2, 91% Fe), 186 (78% Fe), 186 (92% O), 186 (92% O), 187 (×2, 93% Fe), 197 (85% Fe), 204 (86% Fe), 211 (×2, 80% Fe), 212 (88% Fe), 213 (×2, 78% Fe), 214 (82% Fe), 217 (79% Fe), 227 (×2, 56% Fe), 229 (×2, 75% O), 241 (×2, 53% Fe), 247 (×2, 53% Fe), 250 (×2, 82% O), 257 (76% Fe), 262 (×2, 66% Fe), 272 (×2, 56% Fe), 276 (100% O), 276 (100% O), 285 (×2, 86% O), 285 (×2, 89% O), 286 (×2, 91% O), 287 (×2, 84% O), 295 (51% Fe), 295 (×2, 75% Fe), 300 (82% Fe), 314 (74% Fe), 317 (100% O), 317 (100% O), 318 (×2, 67% O), 322 (×2, 72% Fe), 323 (×2, 75% O), 326 (63% O), 329 (86% Fe), 331 (56% Fe), 340 (×2, 70% Fe), 342 (67% Fe), 348 (×2, 95% O), 349 (×2, 95% O), 354 (×2, 84% Fe), 355 (61% O), 356 (57% O), 360 (×2, 87% Fe), 385 (×2, 92% O), 388 (×2, 92% O), 392 (×2, 90% O), 397 (×2, 91% O), 399 (53% O), 410 (62% O), 411 (51% O), 417 (56% Fe), 418 (×2, 88% O), 418 (×2, 87% O), 419 (×2, 87% O), 419 (×2, 86% O), 446 (90% O), 446 (90% O), 447 (90% O), 447 (90% O), 448 (×2, 85% O), 449 (×2, 86% O), 451 (×2, 92% O), 451 (×2, 92% O), 452 (64% O), 461 (65% O), 463 (74% O), 471 (65% O), 487 (85% O), 492 (84% O), 493 (84% O), 505 (93% O), 509 (91% O), 529 (×2, 92% O), 530 (×2, 90% O), 532 (×2, 92% O), 532 (×2, 91% O), 541 (×2, 85% O), 542 (×2, 87% O), 542 (×2, 86% O), 544 (×2, 88% O), 571 (×2, 80% O), 571 (×2, 80% O), 592 (86% O), 601 (×2, 95% O), 603 (×2, 96% O), 604 (×2, 96% O), 605 (×2, 96% O), 610 (89% O), 610 (88% O), 658 (80% O), 665 (98% O), 666 (97% O), 680 (91% O), 682 (93% O), 685 (93% O), 687 (93% O), 689 (99% O), 691 (98% O), 717 (99% O), 717 (99% O). In a polar crystal these are the transverse frequencies.", "The lowest frequency is too near zero to tell whether the crystal would distort, since for such a vibration a real one under 60 cm⁻¹ can't be told from an imaginary one.", "By site, the lowest vibration's kinetic energy is 88% Fe2.", "With an imaginary vibration, no element's frequency in step with its copies is given, nor the root mean square of all."], "on_the_method": {"caveats": ["The lowest frequency is too near zero to tell whether the crystal would distort, since for such a vibration a real one under 60 cm⁻¹ can't be told from an imaginary one."]}}, "run_times": {"this_calculation": ["Our DFT code, r²SCAN+U finite-difference Γ-point phonons with their ground state (64 atoms, 50 k-points, spin-polarised): 1.8 h on 16 vCPUs (AMD EPYC)."]}}